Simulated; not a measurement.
{"title": "The residual resistivity of Ir (fcc) with S on sites of Ir, 2.9 for each 100 of all its sites", "composition, at.%": {"Ir": 97.1, "S": 2.9}, "the perfect crystal": "Ir (fcc), Fm-3m (225)", "series": ["The residual resistivity of Ir (fcc) with S on sites of Ir", "The residual resistivity of Ir (fcc) with defects, about 3 for each 100 of all the crystal's sites", "The residual resistivity of metals with S on sites of the host, about 3 for each 100 of all the crystal's sites"], "method": "The Kubo–Greenwood formula, summed by our own script on the levels and velocities of plane-wave PAW DFT in VASP 6.6.1, in r²SCAN, PBEsol and LDA, all on structures that PBEsol relaxed at 400 eV on 2×2×2 k-points. Each method has one self-consistent run on each cell, on 8 other inequivalent k-points, at 400 eV, with a Gaussian smearing of 0.1 eV and the PBE PAW datasets S and Ir. The runs have no spin, and no moments were tried. A periodic cell conducts perfectly by itself, so each one's conductivity, as a mean over directions, was summed with an added scattering rate η of 0.1 to 0.5 eV (a Lorentzian's half width), and fitted to 1/(ρ + aη) + cη. The result is the cells' mean ρ, and the extrapolation is our own. The atoms are at rest, so it leaves out phonons, as well as grain boundaries, surfaces, spin–orbit coupling and localisation beyond the cell.", "structures found by": "Three supercells of different shapes each had 208 Ir sites. In each, 6 random Ir atoms were replaced by S. Each cell was shaken and relaxed on the learned potential PET-MAD, and PBEsol then relaxed its atoms and its cell. The disorder is frozen in, and wasn't annealed. We didn't calculate whether the crystal would hold so much, or would hold it in this form, so a real film may instead have other defects, clusters or a second phase.", "our tests": "We compared about 680 of our results with about 3 defects for each 100 sites, in PBEsol, with the dilute limit by another method and program, which they needn't match exactly. In hosts with ample carriers, about 530 defects with no spin gave a median of 0.99 times that limit, with four fifths between 0.78 and 1.22 times, and all between 0.3 and 2.5. Another 70 weak scatterers, whose limit is under 5 µΩ·cm, gave 0.8 to 2.3 times, and 34 that were run with spin 0.2 to 1.9. In semimetals and other hosts with few carriers, 46 gave 0.1 to 3.3 times. That leaves out the cases that we call unresolved and ten whose guests lay in another place, and no larger amount was compared. The functionals share these errors, so their spread is no bound on them.", "lab check": "This method narrowly passed its lab check on crystals. r²SCAN (or PBEsol, for three with moments) was off by a factor of 1.32 on average, where our limit for passing is 1.35, against the measured residual resistivities of 21 crystals with 2 to 26% of vacancies or solutes. It gave 0.6 to 1.3 times the measured value, but 3.5 times for one nitride whose perfect crystal is unstable. It put in the right order all ten pairs that differ only in amount, and whose measured values differ by over 20%. None had interstitials or exchanged atoms, and none was of NiAl, TiN, Ru, Mo, Rh or Ir.", "doubts": ["Some of these results are doubtful; see the notes after them."], "results": {"r²SCAN": {"the residual resistivity, in µΩ·cm": 14.4, "the same from each cell alone, µΩ·cm": [13.2, 14.8, 15.2], "the same from η of 0.2 to 0.6 eV, µΩ·cm": 14.9, "the same for the perfect crystal, which should give zero, µΩ·cm": 0.1, "states at the Fermi level, per eV and atom": 0.85, "the perfect crystal's states there": 0.81}, "PBEsol": {"the residual resistivity, in µΩ·cm": 14.4, "the same from each cell alone, µΩ·cm": [13.3, 14.7, 15.3], "the same from η of 0.2 to 0.6 eV, µΩ·cm": 15.0, "the same for the perfect crystal, which should give zero, µΩ·cm": 0.1, "states at the Fermi level, per eV and atom": 0.89, "the perfect crystal's states there": 0.84}, "LDA": {"the residual resistivity, in µΩ·cm": 14.3, "the same from each cell alone, µΩ·cm": [13.2, 14.6, 15.2], "the same from η of 0.2 to 0.6 eV, µΩ·cm": 14.9, "the same for the perfect crystal, which should give zero, µΩ·cm": 0.1, "states at the Fermi level, per eV and atom": 0.89, "the perfect crystal's states there": 0.84}}, "the methods' range, as % of their mean": 1, "the resistivity over the number of defects for each 100 of all the sites, µΩ·cm": {"r²SCAN": 5.0, "PBEsol": 5.0, "LDA": 5.0}, "each element's rough share of the states at the Fermi level within the atoms' spheres, in r²SCAN, %": {"Ir": 100, "S": 0}, "the relaxed cells, in PBEsol": {"density, g/cm³": 22.0, "the perfect crystal's density, g/cm³": 22.6, "swelling over the perfect crystal with as many sites, % by volume (unsure by 0.5 points or more)": 0.4, "the largest principal strain of any cell against the perfect crystal, at equal volumes, % (unsure by up to 2 points)": 0.1, "rms move of the atoms from their sites, Å": 0.1, "shortest and typical distance from an atom of the first element to the nearest of the second, Å": {"S–S": [2.91, 4.51], "S–Ir": [2.3, 2.33], "Ir–Ir": [2.64, 2.69]}}, "the first cell": {"vectors, Å": [[3.849, -9.594, 9.599], [3.841, -7.674, -11.515], [13.45, 5.752, 0.004]], "atoms, Å": [["S", 15.35, -0.55, -3.8], ["S", 8.28, 1.94, -1.88], ["S", 4.48, -1.86, -1.9], ["S", 11.52, 1.9, 2.5], ["S", 3.18, -0.07, -0.02], ["S", 4.41, -1.96, 1.91], ["Ir", 17.3, -3.82, -9.61], ["Ir", 17.31, -5.76, -7.67], ["Ir", 17.3, -7.68, -5.74], ["Ir", 15.35, -11.53, -3.83], ["Ir", 17.29, -9.59, -3.83], ["Ir", 19.22, -7.68, -3.83], ["Ir", 15.34, -13.41, -1.91], ["Ir", 17.28, -11.51, -1.92], ["Ir", 19.21, -9.59, -1.91], ["Ir", 11.53, -5.74, -9.62], ["Ir", 13.42, -3.81, -9.62], ["Ir", 15.36, -1.93, -9.6], ["Ir", 9.6, -9.59, -7.66], ["Ir", 11.54, -7.67, -7.66], ["Ir", 13.42, -5.75, -7.67], ["Ir", 15.37, -3.82, -7.68], ["Ir", 9.6, -11.51, -5.76], ["Ir", 11.53, -9.59, -5.75], ["Ir", 13.43, -7.68, -5.74], ["Ir", 15.37, -5.76, -5.73], ["Ir", 17.29, -3.84, -5.74], ["Ir", 9.61, -13.43, -3.84], ["Ir", 11.52, -11.51, -3.84], ["Ir", 13.45, -9.6, -3.83], ["Ir", 15.37, -7.68, -3.84], ["Ir", 17.29, -5.76, -3.83], ["Ir", 9.62, -15.34, -1.92], ["Ir", 11.55, -13.45, -1.92], ["Ir", 13.44, -11.51, -1.92], ["Ir", 15.37, -9.59, -1.92], ["Ir", 17.29, -7.68, -1.91], ["Ir", 15.37, -11.49, 0.02], ["Ir", 17.3, -9.59, 0.0], ["Ir", 19.22, -7.68, 0.01], ["Ir", 5.75, -7.68, -9.57], ["Ir", 7.69, -5.75, -9.56], ["Ir", 9.6, -3.84, -9.59], ["Ir", 5.74, -9.59, -7.67], ["Ir", 7.67, -7.65, -7.65], ["Ir", 9.61, -5.76, -7.68], ["Ir", 11.52, -3.84, -7.68], ["Ir", 13.45, -1.92, -7.67], ["Ir", 15.36, 0.01, -7.66], ["Ir", 5.77, -11.51, -5.75], ["Ir", 7.67, -9.59, -5.78], ["Ir", 9.6, -7.68, -5.76], ["Ir", 11.51, -5.75, -5.73], ["Ir", 13.43, -3.84, -5.75], ["Ir", 15.36, -1.9, -5.75], ["Ir", 7.69, -11.51, -3.84], ["Ir", 9.61, -9.6, -3.84], ["Ir", 11.52, -7.68, -3.83], ["Ir", 13.45, -5.76, -3.83], ["Ir", 15.38, -3.85, -3.84], ["Ir", 7.68, -13.42, -1.92], ["Ir", 9.6, -11.51, -1.92], ["Ir", 11.52, -9.59, -1.91], ["Ir", 13.45, -7.68, -1.91], ["Ir", 15.37, -5.76, -1.91], ["Ir", 17.3, -3.85, -1.91], ["Ir", 7.67, -15.33, 0.01], ["Ir", 9.61, -13.42, 0.0], ["Ir", 11.53, -11.51, 0.0], ["Ir", 13.46, -9.6, 0.01], ["Ir", 15.37, -7.67, 0.0], ["Ir", 17.29, -5.76, 0.0], ["Ir", 13.46, -11.51, 1.92], ["Ir", 15.36, -9.6, 1.91], ["Ir", 17.29, -7.67, 1.92], ["Ir", 3.82, -7.66, -7.66], ["Ir", 5.77, -5.76, -7.69], ["Ir", 7.68, -3.82, -7.67], ["Ir", 5.76, -7.67, -5.75], ["Ir", 7.68, -5.75, -5.75], ["Ir", 9.61, -3.84, -5.76], ["Ir", 11.52, -1.92, -5.76], ["Ir", 13.43, 0.03, -5.78], ["Ir", 5.77, -9.6, -3.84], ["Ir", 7.68, -7.67, -3.84], ["Ir", 9.6, -5.76, -3.83], ["Ir", 11.51, -3.85, -3.83], ["Ir", 13.43, -1.93, -3.84], ["Ir", 5.76, -11.51, -1.92], ["Ir", 7.68, -9.59, -1.92], ["Ir", 9.61, -7.68, -1.92], ["Ir", 11.53, -5.76, -1.92], ["Ir", 13.45, -3.86, -1.91], ["Ir", 15.36, -1.93, -1.89], ["Ir", 7.69, -11.51, 0.0], ["Ir", 9.61, -9.6, 0.0], ["Ir", 11.53, -7.68, 0.0], ["Ir", 13.45, -5.76, 0.0], ["Ir", 15.37, -3.86, 0.01], ["Ir", 7.68, -13.42, 1.92], ["Ir", 9.6, -11.51, 1.92], ["Ir", 11.52, -9.59, 1.92], ["Ir", 13.45, -7.67, 1.92], ["Ir", 15.38, -5.76, 1.93], ["Ir", 17.29, -3.83, 1.92], ["Ir", 13.45, -9.59, 3.84], ["Ir", 15.38, -7.67, 3.82], ["Ir", 17.29, -5.76, 3.83], ["Ir", 3.86, -5.72, -5.78], ["Ir", 5.75, -3.83, -5.76], ["Ir", 7.7, -1.93, -5.79], ["Ir", 3.86, -7.66, -3.83], ["Ir", 5.75, -5.73, -3.84], ["Ir", 7.69, -3.85, -3.85], ["Ir", 9.61, -1.92, -3.84], ["Ir", 11.55, 0.01, -3.85], ["Ir", 13.44, 1.93, -3.85], ["Ir", 5.76, -7.67, -1.92], ["Ir", 7.69, -5.77, -1.92], ["Ir", 9.6, -3.84, -1.92], ["Ir", 11.55, -1.94, -1.93], ["Ir", 13.42, 0.02, -1.9], ["Ir", 5.76, -9.59, 0.01], ["Ir", 7.68, -7.68, 0.0], ["Ir", 9.61, -5.76, 0.0], ["Ir", 11.52, -3.84, 0.0], ["Ir", 13.45, -1.93, 0.0], ["Ir", 15.36, 0.01, -0.01], ["Ir", 5.76, -11.5, 1.91], ["Ir", 7.69, -9.59, 1.92], ["Ir", 9.61, -7.68, 1.92], ["Ir", 11.53, -5.76, 1.92], ["Ir", 13.45, -3.84, 1.92], ["Ir", 15.37, -1.93, 1.92], ["Ir", 7.67, -11.51, 3.85], ["Ir", 9.61, -9.59, 3.84], ["Ir", 11.52, -7.67, 3.85], ["Ir", 13.45, -5.76, 3.84], ["Ir", 15.36, -3.84, 3.83], ["Ir", 13.45, -7.68, 5.74], ["Ir", 15.38, -5.74, 5.76], ["Ir", 17.28, -3.83, 5.74], ["Ir", 5.76, -13.41, 3.84], ["Ir", 3.79, -3.85, -3.85], ["Ir", 5.76, -1.91, -3.86], ["Ir", 7.67, -0.02, -3.89], ["Ir", 3.85, -5.71, -1.91], ["Ir", 5.76, -3.84, -1.91], ["Ir", 7.71, -1.9, -1.94], ["Ir", 9.61, -0.01, -1.92], ["Ir", 11.54, 1.92, -1.91], ["Ir", 13.44, 3.82, -1.94], ["Ir", 3.84, -7.67, 0.0], ["Ir", 5.77, -5.76, 0.01], ["Ir", 7.72, -3.86, 0.0], ["Ir", 9.6, -1.92, -0.01], ["Ir", 11.52, -0.03, 0.0], ["Ir", 13.4, 1.89, 0.01], ["Ir", 5.76, -7.67, 1.92], ["Ir", 7.69, -5.78, 1.92], ["Ir", 9.61, -3.84, 1.92], ["Ir", 11.54, -1.92, 1.91], ["Ir", 13.46, -0.03, 1.89], ["Ir", 5.76, -9.59, 3.84], ["Ir", 7.68, -7.66, 3.83], ["Ir", 9.61, -5.75, 3.84], ["Ir", 11.53, -3.83, 3.83], ["Ir", 13.45, -1.92, 3.85], ["Ir", 15.36, 0.0, 3.84], ["Ir", 5.75, -11.53, 5.75], ["Ir", 7.67, -9.57, 5.74], ["Ir", 9.6, -7.67, 5.75], ["Ir", 11.5, -5.74, 5.74], ["Ir", 13.46, -3.85, 5.76], ["Ir", 15.37, -1.92, 5.76], ["Ir", 13.46, -5.73, 7.68], ["Ir", 15.39, -3.81, 7.67], ["Ir", 1.91, -3.82, -1.93], ["Ir", 5.82, 0.07, -1.93], ["Ir", 3.79, -3.85, 0.01], ["Ir", 5.83, -1.92, 0.0], ["Ir", 7.67, 0.0, 0.03], ["Ir", 9.64, 1.92, 0.04], ["Ir", 11.53, 3.86, -0.01], ["Ir", 3.82, -5.74, 1.92], ["Ir", 5.78, -3.85, 1.92], ["Ir", 7.71, -1.94, 1.95], ["Ir", 9.6, -0.02, 1.89], ["Ir", 3.84, -7.66, 3.83], ["Ir", 5.76, -5.75, 3.83], ["Ir", 7.7, -3.85, 3.85], ["Ir", 9.61, -1.92, 3.85], ["Ir", 11.52, -0.03, 3.85], ["Ir", 5.76, -7.68, 5.75], ["Ir", 7.68, -5.75, 5.75], ["Ir", 9.6, -3.84, 5.76], ["Ir", 11.53, -1.94, 5.78], ["Ir", 5.74, -9.59, 7.64], ["Ir", 7.73, -7.67, 7.66], ["Ir", 9.59, -5.76, 7.67], ["Ir", 1.83, -1.96, -0.01], ["Ir", 5.76, 1.92, 0.0], ["Ir", 1.87, -3.84, 1.89], ["Ir", 5.79, 0.02, 1.92], ["Ir", 3.8, -3.84, 3.84], ["Ir", 3.84, -5.75, 5.75], ["Ir", 3.84, -7.64, 7.66], ["Ir", 21.11, -11.5, -1.92]]}, "notes_on_the_results": {"doubts": ["A relaxation stopped early, with forces of up to 0.11 eV/Å and pressures of up to 0.1 GPa."]}, "run_times": ["relaxations with the learned potential PET-MAD, and not DFT, 4 runs (208 atoms): 32 to 65 s each on 4 vCPUs (AMD EPYC, Intel Xeon).", "PBEsol relaxation, in VASP, 7 runs (208 atoms): 1,807 to 7,886 s each on 32 vCPUs (AMD EPYC).", "r²SCAN single point with optical matrix elements, in VASP, 6 runs (208 atoms): 3,081 to 10,473 s each on 32 vCPUs (AMD EPYC, Intel Xeon).", "PBEsol single point with optical matrix elements, in VASP, 6 runs (208 atoms): 2,370 to 7,213 s each on 32 vCPUs (AMD EPYC, Intel Xeon).", "LDA single point with optical matrix elements, in VASP, 6 runs (208 atoms): 1,721 to 4,955 s each on 32 vCPUs (AMD EPYC, Intel Xeon)."]}